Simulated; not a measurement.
{"formula": "FeRhPdCu", "space_group": "F-43m", "property": "relaxed structure and formation energy", "method": {"name": "r²SCAN", "program": "dft", "known_error": "On magnetic metals in our tests, it missed measured formation enthalpies by 0.08 eV per atom and volumes by 2% on average. Its competing phases and elements may have used any of our builds. Put on one zero, their energies agreed within 0.13 meV per atom in nine of ten, but about one magnetic run in fifty ended in another state."}, "notes": ["A learned potential took the relaxation's first steps, and DFT finished it. No distortion of lower symmetry was looked for, except any that an order of spins or orbitals brings, so the crystal may be unstable against one.", "The hull is built from a list of measured and predicted phases of these elements, in the same method. Most of those were relaxed by a learned potential and then loosely by DFT, which in a few left the potential's cell as it was.", "In our tests the cohesive energies of 22 transition metals missed by 0.4 eV per atom on average, and a compound carries its elements' errors in proportion.", "The states at the Fermi level are averaged over about 0.1 eV.", "Our list of phases has no other structure of this formula, so none was compared.", "r²SCAN puts the magnetic metals Cr, Fe and Co too low in energy beside many of their compounds, so one that has been made can seem unstable, most of all where that element is among its competing phases. In our tests, the formation energies of CoSb, Co₂P, Zr₂Co, HfCo₂, FeGe, FeSi and Cr₃Si lay about 0.1 to 0.2 eV per atom above measured ones, but those of Pt's alloys with Cr or Fe (CrPt₃, FePt, FePt₃ and Fe₃Pt) lay about as far below.", "The calculation leaves out spin–orbit coupling, which is strong on Rh, and can change or remove the moments, and with them the order and any gap.", "r²SCAN can give a metal moments that are too large, or that the real one lacks, and can choose the wrong order."], "values": {"formation_energy_eV_per_atom": -0.143, "energy_above_hull_meV_per_atom": 49, "cohesive_energy_eV_per_atom": 4.67, "band_gap_eV": 0.0, "states_at_fermi_level_per_eV_per_atom": 0.3, "unenhanced_sommerfeld_coefficient_mJ_per_K2_per_mol_of_atoms": 0.72, "density_g_per_cm3": 10.32, "volume_Å3_per_atom": 13.23, "magnetic_order": "ferromagnetic", "kind_of_order_is_decided_in_this_method": true, "net_moment_μB_per_formula_unit": 4.37, "dimensions_of_bonding": 3, "is_polar": false, "nearest_neighbours_Å": {"Fe–Pd": 2.58, "Fe–Rh": 2.58, "Rh–Cu": 2.58}, "neighbours": {"Fe": "4 Rh at 2.58 Å, 4 Pd at 2.58 Å and 6 Cu at 2.98 Å", "Rh": "4 Fe at 2.58 Å, 4 Cu at 2.58 Å and 6 Pd at 2.98 Å", "Pd": "4 Fe at 2.58 Å, 4 Cu at 2.58 Å and 6 Rh at 2.98 Å", "Cu": "4 Rh at 2.58 Å, 4 Pd at 2.58 Å and 6 Fe at 2.98 Å"}, "lowest_mixture_of_other_formulas": [{"formula": "FePd6Cu5", "space_group": "Cmmm", "share_of_atoms": 0.5, "formation_energy_eV_per_atom": -0.155, "structure_is_from": "Alexandria"}, {"formula": "Fe5Rh6Cu", "space_group": "Cmmm", "share_of_atoms": 0.5, "formation_energy_eV_per_atom": -0.228, "structure_is_from": "Alexandria"}], "energy_above_that_mixture_meV_per_atom": 49}, "structure": {"cell": {"a": 5.959}, "sites": [["Fe", "4a", 0, 0, 0], ["Rh", "4c", 0.25, 0.25, 0.25], ["Pd", "4d", 0.75, 0.75, 0.75], ["Cu", "4b", 0.5, 0.5, 0.5]], "relaxed_in": "r²SCAN", "before_relaxation": {"source": "a calculated one from the Alexandria database", "space_group": "F-43m", "cell": {"a": 6.022}, "sites": [["Fe", "4a", 0, 0, 0], ["Rh", "4c", 0.25, 0.25, 0.25], ["Pd", "4d", 0.75, 0.75, 0.75], ["Cu", "4b", 0.5, 0.5, 0.5]]}}, "notes_on_the_results": {"notes": ["The formation energy is relative to ferromagnetic bcc Fe, fcc Rh, fcc Pd (ferromagnetic in r²SCAN, unlike the real metal; the moments lower that metal by about 10 meV per Pd atom) and fcc Cu."]}, "run_times": {"relaxation_and_ground_state": ["The learned potential PET-OMat, first guess at the structure, which DFT may not use (4 atoms): 10 s on 4 vCPUs (AMD EPYC).", "r²SCAN single point, 7 runs: from 4 s (4 atoms, 1,024 k-points, light settings) to 35 s (8 atoms, 864 k-points, spin-polarised) on 4 vCPUs (AMD EPYC), summing to 91 s.", "r²SCAN single point, 2 runs (16 atoms, 256 k-points, spin-polarised, light settings): 17 to 19 s each on 16 vCPUs (AMD EPYC).", "r²SCAN relaxation (4 atoms, 9×9×9 k-mesh, spin-polarised, 4 steps): 11 s on 4 vCPUs (AMD EPYC).", "r²SCAN relaxation, 2 runs (spin-polarised): 12 s (4 atoms, 16×16×16 k-mesh, 4 steps) and 15 s (8 atoms, 392 k-points, 5 steps) on 16 vCPUs (AMD EPYC).", "r²SCAN single point with band energies (4 atoms, 16×16×16 k-mesh, bands at 145 k-points, spin-polarised): 21 s on 4 vCPUs (AMD EPYC).", "Together these used 26 vCPU-minutes."]}}